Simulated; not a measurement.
{"formula": "Cs2RbLuCl6", "space_group": "Fm-3m", "property": "refractive index and optical absorption", "method": {"name": "r²SCAN+rVV10 by independent particles, moved to HSE06's gap, without excitons, local fields, phonons or spin–orbit coupling", "program": "dft", "known_error": "In our tests on 54 crystals with direct gaps over 1.2 eV, it missed the refractive index measured below the gap by 3% on average, while Abbe numbers were about a quarter too high, and absorption near the edge was often only half the measured."}, "notes": ["The onsets rest on HSE06's gap, which is too narrow in such halides, and leave out excitons, which lower a real edge and so take back part of that error. In our tests on five, that gap lay from 1.5 eV under the measured edge of absorption to 0.3 above it.", "The remaining notes are on the crystal's structure and ground state.", "The gap of a halide in r²SCAN+rVV10 is typically 25 to 35% too narrow, by our tests."], "values": {"refractive_index_at_long_wavelengths": 1.63, "electronic_permittivity": 2.65, "refractive_index_at_589_nm": 1.65, "abbe_number": 45, "onset_of_direct_absorption_at_1_per_μm_eV": 6.6, "onset_above_band_gap_eV": 0.14, "onset_of_direct_absorption_at_10_per_μm_eV": 6.97, "direct_absorption_at_589_nm_per_μm": 0, "efficiency_of_an_ideal_solar_cell_0.5_μm_thick_by_direct_absorption_percent": 0.0}, "structure": {"cell": {"a": 11.202}, "sites": [["Cs", "8c", 0.25, 0.25, 0.25], ["Rb", "4a", 0, 0, 0], ["Lu", "4b", 0.5, 0.5, 0.5], ["Cl", "24e", 0.2713, 0, 0]], "relaxed_in": "r²SCAN+rVV10", "starting_structure": "a calculated one from the Materials Project"}, "ground_state": {"method": "r²SCAN+rVV10", "program": "dft", "energy_above_hull_meV_per_atom": 33, "magnetic_order": "none"}, "notes_on_the_results": {"notes": ["Every transition is moved up by 0.71 eV, which makes the least direct gap 6.46 eV, as in HSE06. That is also its band gap.", "The transition across r²SCAN+rVV10's least direct gap, at Γ, is forbidden or nearly so: its Kane energy 2|p|²/m is under 0.01 eV. The first transition at that point whose mean Kane energy is 1 eV or more lies 0.12 eV higher.", "Up to 13 eV, the mean ε₂, smoothed by 0.1 eV, has 5 peaks, of which the lowest in energy and the most prominent are 4.4 at 7.5 eV, 2.9 at 8.8 eV, 3.6 at 10.2 eV and 3.5 at 10.8 eV."]}, "run_times": {"this_property": ["HSE06 single point with band energies (10 atoms, 16 k-points, bands at 2 k-points): 12 s on 16 vCPUs (Intel Xeon).", "r²SCAN+rVV10 single point with independent-particle optics (10 atoms, 4×4×4 k-mesh, 118 bands, k·p interpolation between the k-points): 37 s on 4 vCPUs (Intel Xeon).", "r²SCAN+rVV10 single point with independent-particle optics (10 atoms, 4×4×4 k-mesh, 1 k-point for the optics, 42 empty bands): 34 s on 4 vCPUs (Intel Xeon).", "Together these used 7.9 vCPU-minutes."]}}